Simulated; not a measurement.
{"material": "amorphous SiO₂/largely crystalline HfO₂ with an oxide layer of 75% Ga and 25% Be", "family": "dipole layers between amorphous silica and largely crystalline hafnia", "design": {"dopant": "Be", "codopant": "Ga", "share": 75}, "added_cations_1e14_per_cm2": {"Be": 1.81, "Ga": 5.44}, "method": "Learned potentials made this structure. NEP89 quenched the two films, and PET-MAD relaxed them, and then, with every mass set to 25 u, melted the middle of the stack at 5000 K, held it at 3200 K for 4.5 ps, cooled it to 1400 K in 9 ps and then to 100 K, and relaxed it. r²SCAN in our DFT code at 500 eV (PAW, Γ point, dipole correction) then relaxed it for up to 12 steps, towards 0.12 eV/Å. Atoms tagged 0 stayed where the potentials put them, and those tagged 2 moved as one body. The undoped stacks' and crystalline oxides' values were calculated beforehand in our DFT code, with the same PAW files. A threshold shift is the vacuum step of a blank, which is the same stack with a layer of HfO₂, less this stack's.", "check_against_measurements": {"summary": "This method missed its check against measured shifts twice. At first, against the stack with no layer, only three of La, Al, Y, Mg and Sc had the right sign, where four were asked. The blank was brought in after that, and Ti, Ta, Sr and three lanthanides were tried, the last with Y standing in for them in the melt. Differences between layers were then 0.32 V off (root mean square), where 0.25 was allowed and predicting no change gives 0.44. Against the blank, ten of the 11 shifts were too negative, and two of the three measured as positive weren't reproduced. The most negative shift was about twice the largest reported for it, and for the four new elements with negative measured shifts, differences were no better than predicting none. So the check supports a large change's direction, and not its size. Most measured doses are unknown, and two values are inferred from abstracts. The other elements, and the gap, thickness and energy, are unchecked.", "properties": {"threshold shift": {"bar": "missed, with differences between layers 0.32 V off, where 0.25 was allowed and predicting no change gives 0.44, and two of three measured positive shifts not reproduced", "least_change_taken_as_resolved": "0.75 V"}}}, "limits": "There is no silicon channel, gate metal or fixed charge, and the layer was put at the interface by hand. The potentials have no explicit long-range electrostatics. PET-MAD's energies favour large dipoles more than r²SCAN's do, so it probably exaggerates differences between layers. The slab's free faces can set its gap. The melt's height is fixed by an assumed volume for each oxide, which the added thickness mostly repeats.", "zero_of_the_shifts": "The blank only adds HfO₂ to HfO₂, which should shift nothing, yet its vacuum step lies 0.26 ± 0.05 V from that of the stack with no layer, for an unknown cause. So the zero of these shifts is unsure by about that much, and those from the blank were mostly more negative than the measured ones.", "cells": 128, "threshold_shift_V": {"mean": 0.163, "standard_error": 0.08}, "added_thickness_angstrom": {"mean": 1.858, "standard_error": 0.023}, "slab_gap_r2SCAN_plus_HSE06_opening_eV": {"mean": 4.842, "standard_error": 0.055}, "energy_per_cation_from_crystalline_oxide_eV": {"mean": 0.379, "standard_error": 0.033}, "single_cells_shifts_V": [0.24, -1.76, 0.45, 0.17, 0.15, 1.06, -1.97, 0.05, 1.3, 1.41, 1.17, -0.59, -1.49, -0.63, -0.76, 0.1, -0.13, 2.21, 0.54, 1.48, -0.05, 0.85, 0.07, -0.29, 1.04, 0.02, -0.51, 1.05, 1.26, 0.5, -0.21, -1.99, -0.09, 1.26, -0.15, -0.83, -0.05, 1.02, 0.02, 0.08, 0.15, 0.57, 0.29, 0.27, -0.6, 1.76, 0.1, 1.56, 1.53, -0.11, 0.27, 0.85, 0.25, 0.43, 1.16, -0.19, -0.15, 0.34, -1.43, -0.55, -0.07, 0.66, -0.59, 0.15, -1.08, -0.67, 1.76, 0.39, 0.06, -0.15, -0.59, 0.55, 0.85, 0.45, 0.12, -1.24, 0.1, -0.71, -0.46, 0.17, -0.03, 0.78, 0.31, -0.05, -1.86, 1.13, -0.09, 2.32, -0.22, -0.31, 1.47, -0.17, -0.32, 0.18, 1.43, -2.2, -0.12, -0.01, 0.31, -0.14, -0.68, -0.46, 0.93, -0.04, 1.54, 2.09, 1.11, -0.2, -0.28, -1.25, 0.84, 0.45, -1.36, 1.91, 0.64, -0.76, -0.31, -0.45, -1.46, 0.94, 0.91, 0.93, 1.8, -0.21, 0.09, -0.84, 0.28, 0.16], "report": "Means over 128 cells, each ± its standard error. Learned potentials melted, quenched and relaxed them, and r²SCAN relaxed their middles further.\nThreshold shift from the blank: +0.16 ± 0.08 V. Single cells scatter by 0.91 V, with quartiles of −0.29, +0.10 and +0.84 V.\nThat is a dipole of +0.06 ± 0.03 D for each added cation, counted positive where the hafnia's side is positive.\nFrom the stack with no layer, the shift would be +0.43 ± 0.09 V. The check against measurements didn't settle which zero is better.\nFormal ionic charges on the same atoms, with no electronic screening, would give +0.13 ± 0.28 V from the blank.\nIn 4 of the cells, HSE06 at fixed atoms moves the shift by −0.02 ± 0.01 V. That isn't included.\nNo measured shift was compared for Be.\nNo measured shift was compared for Ga.\nBe: effective coordination number 3.1, with Be–O bonds of 1.57 Å. Of its oxygens, 45% also bind Si and 54% Hf. Its depths have a standard deviation of 2.4 Å.\nGa: effective coordination number 4.0, with Ga–O bonds of 1.86 Å. Of its oxygens, 38% also bind Si and 60% Hf. Its depths have a standard deviation of 1.9 Å.\nAgainst the stack with no layer, Si–O–Si bridges change by −2.4 ± 0.2 a cell, and oxygens on just one Si by +5.0 ± 0.4. Against the blank, whose HfO₂ itself opens about two bridges, they change by −0.4 ± 0.2 and +0.9 ± 0.4.\nThickness added to the stack with no layer: +1.86 ± 0.02 Å. The melt was held 1.79 Å taller, by an assumed 24.6 Å³ for each added cation with its oxygen, so this thickness mostly repeats an input.\nGap of the whole slab: 4.84 ± 0.05 eV, against 5.09 in the blank. It is r²SCAN's mean of 3.72 eV, plus the 1.12 eV that HSE06 adds in 4 of the cells.\nIn r²SCAN the highest filled state lies 95% on O, with 27% in the two unmelted outer layers. In r²SCAN the lowest empty state lies 49% on O, 33% on Hf, 15% on Ga, with 36% in the two unmelted outer layers. A state's shares are as our DFT code divides it among the atoms, and another division would give other shares.\nEnergy to take in a cation from BeO (space group 186, relaxed in r²SCAN in VASP) and Ga₂O₃ (space group 12, relaxed in r²SCAN in VASP): +0.38 ± 0.03 eV. It includes what the fast quench leaves in the glass.\nr²SCAN's root mean square force on the melted atoms was 0.18 eV/Å before it relaxed them. The largest force left in a cell has a median of 0.09 eV/Å, and is at most 1.61.", "run_times": ["melt and quench of 2 cells with the learned potential PET-MAD, 64 runs (163 atoms): 2,956 to 6,486 s each on 4 vCPUs (AMD EPYC).", "r²SCAN relaxation in our DFT code, 128 runs (163 atoms): 114 to 1,093 s each on 16 vCPUs (AMD EPYC, Intel Xeon).", "HSE06 single point in our DFT code, 4 runs (163 atoms): 380 to 1,127 s each on 16 vCPUs (AMD EPYC, Intel Xeon)."]}